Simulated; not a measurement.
{"formula": "LaTiGe", "space_group": "I4/mmm", "property": "plasma frequency and Fermi velocity", "method": {"name": "r²SCAN", "program": "The DFT code and BoltzTraP2 26.3.1", "known_error": "In our tests on 28 metals, its plasma frequencies missed the measured ones by 13% in the median and were mostly too high, most of all in the magnets Fe and FeSn, at 1.7 and 2.6 times the measured."}, "notes": ["BoltzTraP2 interpolated the bands from 335 irreducible k-points. The sums over the Fermi surface are at 300 K, without spin–orbit coupling. The plasma frequency is Drude's, unscreened. All electrons are taken to have one mean free path λ, which isn't calculated. Correlations that make electrons heavier are left out.", "These are the figures of the magnetic order that is given, and can change much with that order.", "The remaining notes are on the crystal's structure and ground state.", "r²SCAN can give a metal moments that are too large, or that the real one lacks, and can choose the wrong order."], "values": {"plasma_frequency_eV": 2.32, "rms_fermi_velocity_1e5_m_per_s": 3.3, "resistivity_times_mean_free_path_1e-16_ohm_m2": 32.3, "lowest_plasma_frequency_eV": 1.25, "highest_plasma_frequency_eV": 2.7, "resistivity_times_mean_free_path_along_best_axis_1e-16_ohm_m2": 23.9, "resistivity_times_mean_free_path_along_worst_axis_1e-16_ohm_m2": 106, "spin_polarisation_of_current_percent": 62}, "structure": {"cell": {"a": 4.19, "c": 16.373}, "sites": [["La", "4e", 0, 0, 0.1733], ["Ti", "4c", 0, 0.5, 0], ["Ge", "4e", 0, 0, 0.388]], "relaxed_in": "r²SCAN", "starting_structure": "a calculated one from the Alexandria database"}, "ground_state": {"method": "r²SCAN", "program": "dft", "energy_above_hull_meV_per_atom": 10, "magnetic_order": "ferromagnetic"}, "notes_on_the_results": {"notes": ["The plasma frequency is 2.70 eV in the ab plane and 1.25 along c, with a root mean square of 2.32.", "The resistivity times λ is 23.9 × 10⁻¹⁶ Ω m² in the ab plane and 106 along c, with a harmonic mean of 32.3.", "The mean plasma frequency is 2.09 eV for the majority spin and 1.02 eV for the minority spin, which add in squares. In these sums the two spins have 0.36 and 0.09 states per eV and atom, with root-mean-square velocities of 3.33 and 3.19 × 10⁵ m/s. With one relaxation time, the current's spin polarisation is 62%, in favour of the majority spin."]}, "run_times": {"this_property": ["r²SCAN single point with band energies (6 atoms, 576 k-points, bands at 60 k-points, spin-polarised): 20 s on 4 vCPUs (AMD EPYC).", "r²SCAN single point with band energies, 4 runs (6 atoms, 576 k-points, spin-polarised): from 12 s (bands at 157 k-points) to 16 s (bands at 320 k-points) on 16 vCPUs (AMD EPYC), summing to 53 s.", "BoltzTraP2, band interpolation and Boltzmann transport, 3 runs (6 atoms, 11 bands): from 5 s (60 irreducible k-points) to 6 s (157 irreducible k-points) on 4 vCPUs (AMD EPYC), summing to 16 s.", "Together these used 17 vCPU-minutes."]}}